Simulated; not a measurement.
{"material": "amorphous Si₀.₈Pr₀.₂O₁.₉ on GaN", "family": "amorphous insulators on GaN and silicon carbide", "design": {"channel": "GaN", "host": "Si", "guest": "Pr", "share": 0.2, "nitrogen": 0}, "what": "one cell of amorphous Si₀.₈Pr₀.₂O₁.₉", "formula": "Pr8O76Si32", "method": "Quenched from the melt with the learned potential PET-MAD, which also gave the vibrations, and relaxed with its cell in r²SCAN (our DFT code). The gap with vibrations is from one snapshot, so its difference from the gap at rest is noisy. A gap is at Γ. It passes over one filled level for every 20 anions, and up to as many empty ones that are spread over fewer than ten atoms. The optical permittivity is from r²SCAN in VASP.", "check_against_measurements": {"summary": "Barriers for holes were compared with 18 photoemission values from three groups, mostly of simple oxides on GaN. A change of insulator within one group's values was 0.63 eV off, against 1.03 eV for predicting no change, but among the metal oxides alone it was hardly better than predicting no change. Barriers for electrons failed the same check (1.6 eV off, no better than no change), and oxynitrides, the interface's own dipole and the other properties are unchecked.", "properties": {"barrier for holes": {"bar": "missed, with an error in a change of 0.63 eV, where 0.5 was allowed and predicting no change gives 1.03", "least_change_taken_as_resolved": "0.65 eV"}}, "failed": {"barrier for electrons": "an error in a change of 1.63 eV, against a bar of 0.50 and 1.60 for predicting no change"}}, "known_limit": "Against 12 measured cases on GaN and SiC, ten of this method's conduction edges were within about 0.8 eV, as often high as low. MgO's was about 3 eV too low, and that of an oxide of Al and Ti 1.5 eV too high. So a change in the barrier for electrons between insulators was no better than predicting none. Where our DFT code holds a lanthanide's 4f shell in the core, it uses pslibrary's PAW files with an added f projector. That projector was set by agreement with VASP, so a repeat in VASP isn't wholly independent.", "caveats": ["The learned potential treated Pr as La. DFT has Pr with its 4f shell in the core, so the edges leave out any 4f levels.", "By our own rule, a cell is partly crystallised if its cations' strongest Bragg peak is over half a perfect crystal's. Glassy ones have 0.15 to 0.4 of it, and some lie between.", "The hybrid's gaps of these glasses can miss those of real films by about 2 eV either way. Silica's is 9.9 eV against a measured 8.9 (Afanas'ev and Stesmans, 2000), and MgO's barriers on GaN are 2.3 eV for holes and 0.1 for electrons, against a measured 1.2 and 2.8 (Supardan and colleagues, 2019)."], "quench_ps": 13.8, "partly_crystallised": false, "density_g_cm3": 3.258, "optical_permittivity_zz": 2.567, "gap_ev": {"r2scan": 5.212, "hse06": 6.316, "dielectric_dependent_pbe0": 8.462, "dielectric_dependent_pbe0_with_vibrations": 7.52}, "cations": {"Pr": {"anions_around": 6.5, "median_bond_angstrom": 2.457}, "Si": {"anions_around": 4.0, "median_bond_angstrom": 1.625}}, "largest_force_left_ev_angstrom": 0.05, "structure_from_learned_potential": {"lattice_angstrom": [[11.883, 0.0, 0.0], [0.0, 11.883, 0.0], [0.0, 0.0, 11.883]], "sites_fractional": [["O", 0.9482, 0.2005, 0.8952], ["Si", 0.9539, 0.9674, 0.4021], ["O", 0.7463, 0.9741, 0.231], ["Si", 0.9765, 0.458, 0.8769], ["Si", 0.9521, 0.2356, 0.7625], ["O", 0.6315, 0.6055, 0.2007], ["O", 0.8001, 0.5623, 0.571], ["Si", 0.5512, 0.381, 0.3917], ["Pr", 0.0303, 0.4923, 0.3042], ["O", 0.2045, 0.0976, 0.862], ["O", 0.4492, 0.6991, 0.7354], ["O", 0.6643, 0.116, 0.5997], ["O", 0.4168, 0.4458, 0.6138], ["O", 0.5239, 0.2412, 0.923], ["Si", 0.1804, 0.1151, 0.9934], ["O", 0.3936, 0.7886, 0.2364], ["O", 0.534, 0.8516, 0.6079], ["Si", 0.7091, 0.2825, 0.2055], ["O", 0.0582, 0.1681, 0.707], ["O", 0.2031, 0.7678, 0.3657], ["O", 0.4936, 0.2901, 0.4759], ["Si", 0.6907, 0.5811, 0.4963], ["O", 0.3852, 0.644, 0.3979], ["Si", 0.3385, 0.5528, 0.0718], ["O", 0.0704, 0.9198, 0.4576], ["O", 0.1352, 0.8279, 0.0299], ["Si", 0.7518, 0.641, 0.2616], ["Pr", 0.9826, 0.5695, 0.619], ["O", 0.1041, 0.4361, 0.9195], ["Si", 0.34, 0.7681, 0.3561], ["O", 0.4735, 0.5539, 0.0544], ["Pr", 0.1624, 0.1675, 0.424], ["Si", 0.4832, 0.9188, 0.5006], ["O", 0.0502, 0.0434, 0.009], ["O", 0.2383, 0.4842, 0.3956], ["Si", 0.1033, 0.811, 0.7181], ["O", 0.4234, 0.1929, 0.1048], ["O", 0.6984, 0.3637, 0.9235], ["O", 0.7025, 0.0992, 0.8232], ["O", 0.4378, 0.0426, 0.5408], ["Si", 0.3884, 0.0866, 0.6613], ["O", 0.7024, 0.5674, 0.0018], ["Si", 0.839, 0.8775, 0.2186], ["O", 0.503, 0.4451, 0.8345], ["Si", 0.1151, 0.7834, 0.4696], ["O", 0.0655, 0.4111, 0.494], ["Si", 0.0183, 0.8948, 0.018], ["Si", 0.76, 0.4424, 0.0126], ["O", 0.4513, 0.4438, 0.3251], ["O", 0.1011, 0.9472, 0.7379], ["O", 0.1778, 0.752, 0.8213], ["O", 0.5833, 0.0431, 0.0031], ["Si", 0.5391, 0.1728, 0.0372], ["Si", 0.5595, 0.7254, 0.6582], ["O", 0.0317, 0.6771, 0.4579], ["O", 0.4101, 0.2218, 0.6688], ["O", 0.7083, 0.8945, 0.9111], ["O", 0.9489, 0.5771, 0.824], ["O", 0.0259, 0.2777, 0.319], ["Si", 0.164, 0.3846, 0.0327], ["O", 0.1044, 0.427, 0.1437], ["O", 0.979, 0.76, 0.703], ["O", 0.9935, 0.0686, 0.308], ["O", 0.2717, 0.1579, 0.2809], ["O", 0.1648, 0.2465, 0.019], ["O", 0.2471, 0.0836, 0.6402], ["O", 0.8105, 0.2168, 0.2759], ["O", 0.5718, 0.7497, 0.0324], ["O", 0.5782, 0.9308, 0.4049], ["Si", 0.1963, 0.437, 0.5211], ["Si", 0.9461, 0.1901, 0.2569], ["Si", 0.5835, 0.3411, 0.8501], ["O", 0.3061, 0.5598, 0.204], ["O", 0.8592, 0.5611, 0.2558], ["O", 0.2585, 0.0556, 0.084], ["O", 0.273, 0.647, 0.9942], ["O", 0.3398, 0.8516, 0.9448], ["O", 0.6205, 0.2979, 0.3072], ["Pr", 0.3516, 0.537, 0.7675], ["Si", 0.933, 0.1291, 0.0072], ["Si", 0.1521, 0.0713, 0.7381], ["Si", 0.3482, 0.1042, 0.1807], ["O", 0.7151, 0.6656, 0.3905], ["O", 0.6431, 0.4619, 0.4459], ["O", 0.9051, 0.8598, 0.3364], ["O", 0.9412, 0.8948, 0.1284], ["O", 0.5846, 0.6348, 0.5625], ["O", 0.8164, 0.0647, 0.0087], ["O", 0.8675, 0.0314, 0.4798], ["O", 0.9509, 0.8679, 0.9089], ["O", 0.439, 0.018, 0.2242], ["O", 0.269, 0.3143, 0.5261], ["O", 0.3732, 0.8569, 0.4535], ["Si", 0.4045, 0.3201, 0.5761], ["Pr", 0.5576, 0.876, 0.1978], ["Pr", 0.8252, 0.7416, 0.8413], ["Si", 0.7076, 0.0245, 0.9352], ["O", 0.7511, 0.3926, 0.1404], ["O", 0.6335, 0.2891, 0.7338], ["O", 0.8403, 0.208, 0.6949], ["O", 0.9527, 0.1976, 0.1207], ["O", 0.966, 0.3716, 0.767], ["O", 0.7733, 0.7603, 0.1933], ["O", 0.1682, 0.7846, 0.5982], ["Si", 0.5917, 0.6229, 0.0698], ["Pr", 0.505, 0.8657, 0.8581], ["O", 0.1981, 0.514, 0.6309], ["O", 0.8924, 0.4392, 0.9829], ["Pr", 0.6922, 0.0859, 0.4195], ["Si", 0.7065, 0.1763, 0.71], ["Si", 0.3499, 0.5332, 0.3308], ["Si", 0.2334, 0.7733, 0.9484], ["O", 0.4279, 0.0177, 0.7664], ["O", 0.6608, 0.7444, 0.7455], ["O", 0.2932, 0.4329, 0.0212], ["O", 0.6468, 0.2058, 0.1148]]}, "structure_after_r2scan": {"lattice_angstrom": [[11.554, 0.463, 0.148], [0.463, 12.027, 0.146], [0.148, 0.146, 11.912]], "sites_fractional": [["O", 0.9505, 0.1937, 0.893], ["Si", 0.9365, 0.9803, 0.4071], ["O", 0.7365, 0.9915, 0.2234], ["Si", 0.9829, 0.4507, 0.8726], ["Si", 0.9572, 0.2342, 0.7615], ["O", 0.6242, 0.6236, 0.2028], ["O", 0.8466, 0.5157, 0.4986], ["Si", 0.5453, 0.3829, 0.3829], ["Pr", 0.0067, 0.473, 0.3094], ["O", 0.2122, 0.0884, 0.8703], ["O", 0.4687, 0.6922, 0.7226], ["O", 0.6606, 0.1358, 0.6006], ["O", 0.4124, 0.4367, 0.6135], ["O", 0.512, 0.2523, 0.9164], ["Si", 0.1869, 0.1096, 0.002], ["O", 0.4014, 0.8051, 0.2527], ["O", 0.5834, 0.8237, 0.5979], ["Si", 0.6962, 0.2822, 0.1923], ["O", 0.0697, 0.1633, 0.7047], ["O", 0.2042, 0.8079, 0.3805], ["O", 0.5083, 0.2885, 0.4746], ["Si", 0.7138, 0.5558, 0.4757], ["O", 0.3633, 0.6437, 0.3991], ["Si", 0.3398, 0.5434, 0.0718], ["O", 0.0458, 0.9314, 0.4818], ["O", 0.1439, 0.816, 0.0392], ["Si", 0.7457, 0.6545, 0.2571], ["Pr", 0.9795, 0.5841, 0.6162], ["O", 0.112, 0.4329, 0.9225], ["Si", 0.3433, 0.7776, 0.3697], ["O", 0.4796, 0.5495, 0.0639], ["Pr", 0.1361, 0.1865, 0.4322], ["Si", 0.5117, 0.8949, 0.5011], ["O", 0.0557, 0.0374, 0.0179], ["O", 0.2157, 0.4916, 0.3918], ["Si", 0.0994, 0.8144, 0.7265], ["O", 0.4119, 0.2024, 0.1041], ["O", 0.682, 0.3791, 0.9254], ["O", 0.7028, 0.1119, 0.8211], ["O", 0.469, 0.0221, 0.544], ["Si", 0.411, 0.074, 0.6612], ["O", 0.7051, 0.5758, 0.0046], ["Si", 0.8322, 0.8897, 0.2261], ["O", 0.4781, 0.4584, 0.8382], ["Si", 0.1098, 0.8013, 0.4826], ["O", 0.0704, 0.3769, 0.4897], ["Si", 0.0251, 0.8934, 0.0289], ["Si", 0.7548, 0.4444, 0.0095], ["O", 0.4333, 0.4473, 0.3302], ["O", 0.1062, 0.9466, 0.7503], ["O", 0.1748, 0.7401, 0.8232], ["O", 0.5778, 0.0512, 0.0025], ["Si", 0.5297, 0.1823, 0.0307], ["Si", 0.5951, 0.701, 0.6616], ["O", 0.0327, 0.6977, 0.4703], ["O", 0.4201, 0.2083, 0.6617], ["O", 0.7072, 0.9008, 0.9023], ["O", 0.9519, 0.5716, 0.8184], ["O", 0.994, 0.2767, 0.3155], ["Si", 0.1669, 0.3779, 0.0398], ["O", 0.0966, 0.4194, 0.1481], ["O", 0.9734, 0.7681, 0.7129], ["O", 0.9915, 0.0679, 0.308], ["O", 0.2534, 0.1773, 0.2832], ["O", 0.1666, 0.2414, 0.0223], ["O", 0.2673, 0.0652, 0.6496], ["O", 0.7894, 0.2094, 0.2723], ["O", 0.5611, 0.756, 0.0313], ["O", 0.5946, 0.9161, 0.3948], ["Si", 0.1922, 0.4267, 0.5148], ["Si", 0.9297, 0.1843, 0.2534], ["Si", 0.5704, 0.355, 0.8501], ["O", 0.294, 0.5723, 0.1994], ["O", 0.8579, 0.5751, 0.2317], ["O", 0.2681, 0.0534, 0.0978], ["O", 0.2804, 0.6335, 0.9808], ["O", 0.3374, 0.8409, 0.9257], ["O", 0.5949, 0.2996, 0.286], ["Pr", 0.3404, 0.5577, 0.7452], ["Si", 0.9293, 0.1235, 0.0052], ["Si", 0.1656, 0.0628, 0.7459], ["Si", 0.3439, 0.12, 0.1924], ["O", 0.7105, 0.6627, 0.3891], ["O", 0.6452, 0.456, 0.4225], ["O", 0.8932, 0.873, 0.3465], ["O", 0.9436, 0.891, 0.139], ["O", 0.6385, 0.597, 0.5854], ["O", 0.8161, 0.0578, 0.0013], ["O", 0.84, 0.057, 0.4676], ["O", 0.961, 0.8696, 0.9195], ["O", 0.4475, 0.0465, 0.2491], ["O", 0.2793, 0.3104, 0.5191], ["O", 0.3968, 0.8348, 0.4767], ["Si", 0.4116, 0.3127, 0.5759], ["Pr", 0.5566, 0.893, 0.1918], ["Pr", 0.8398, 0.7416, 0.8677], ["Si", 0.7036, 0.0296, 0.928], ["O", 0.7456, 0.3928, 0.1377], ["O", 0.6303, 0.3079, 0.734], ["O", 0.8437, 0.2174, 0.694], ["O", 0.9389, 0.1926, 0.117], ["O", 0.978, 0.3659, 0.7667], ["O", 0.7612, 0.7799, 0.2023], ["O", 0.1701, 0.7889, 0.6074], ["Si", 0.5859, 0.63, 0.0726], ["Pr", 0.5167, 0.8459, 0.8496], ["O", 0.1784, 0.508, 0.6198], ["O", 0.89, 0.4295, 0.9734], ["Pr", 0.6523, 0.0986, 0.4169], ["Si", 0.7058, 0.1904, 0.7072], ["Si", 0.3284, 0.5421, 0.3278], ["Si", 0.2367, 0.763, 0.9448], ["O", 0.459, 0.0112, 0.7687], ["O", 0.684, 0.7169, 0.7606], ["O", 0.298, 0.4229, 0.0389], ["O", 0.6432, 0.2159, 0.0954]]}, "run_times": ["r²SCAN and HSE06 on the channel's crystal in our DFT code (4 atoms): 11 s on 16 vCPUs (Intel Xeon).", "melt, quench and vibrations of the glass with PET-MAD, 6 runs (116 atoms): 1,604 to 2,336 s each on 4 vCPUs (AMD EPYC).", "r²SCAN relaxation of the glass in our DFT code, 6 runs (116 atoms): 221 to 1,203 s each on 16 vCPUs (Intel Xeon).", "levels of the glass in our DFT code, once with HSE06 and twice with dielectric-dependent PBE0, 6 runs (116 atoms): 194 to 666 s each on 16 vCPUs (AMD EPYC, Intel Xeon).", "melt and quench of the insulator on the channel with PET-MAD, 10 runs (293 atoms): 952 to 1,759 s each on 16 vCPUs (AMD EPYC, Intel Xeon).", "r²SCAN relaxation of the stack in our DFT code, 10 runs (383 atoms): 483 to 1,745 s each on 16 vCPUs (Intel Xeon)."]}